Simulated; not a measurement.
{"formula": "VAu2", "space_group": "Immm", "property": "relaxed structure and ground state", "method": {"name": "optB88-vdW", "program": "VASP 6.6.1", "in_general": "The crystal is relaxed with density functional theory in VASP, a plane-wave PAW code, using optB88-vdW, a nonlocal van der Waals functional, with spin. DFT starts from a learned potential's guess (PET-MAD or PET-OMat) where that lies near the starting structure, and from the starting structure too where the guess goes far. A few collinear magnetic orders are tried wherever a moment survives, and the relaxation keeps the starting symmetry unless such an order lowers it. All this is at 0 K, for perfectly ordered crystals, without zero-point energy, spin–orbit coupling or a Hubbard U. VASP gives the energies, forces and stresses, and our own optimiser moves the atoms and the cell, with the stress corrected for the finite cutoff.", "caveats": ["This functional's exchange is a GGA's, which makes a magnetic insulator's gap far too narrow, or closes it. In our test rev-vdW-DF2 gave NiCl₂ 1.0 eV, where HSE06 gave 4.2.", "It is sometimes given in Amm2, a subgroup of this structure's Cmcm."]}, "notes": ["This functional's exchange is a GGA's, which makes a magnetic insulator's gap far too narrow, or closes it. In our test rev-vdW-DF2 gave NiCl₂ 1.0 eV, where HSE06 gave 4.2."], "caution": "Some of these results are doubtful; see the notes after them.", "structure": {"cell": {"a": 3.177, "b": 3.703, "c": 8.564}, "sites": [["V", "2a", 0, 0, 0], ["Au", "4i", 0, 0, 0.3368]], "relaxed_in": "optB88-vdW", "starting_structure": "a measured one from the Crystallography Open Database", "before_relaxation": {"space_group": "Cmcm", "cell": {"a": 8.482, "b": 4.81, "c": 4.684}, "sites": [["V", "4c", 0, 0.22, 0.25], ["Au", "8g", 0.17, 0.72, 0.25]]}}, "values": {"volume_Å3_per_atom": 16.79, "density_g_per_cm3": 14.66, "formation_energy_eV_per_atom": -0.048, "band_gap_eV": 0.0, "magnetic_order": "antiferromagnetic", "net_spin_moment_μB_per_formula_unit": 0.0, "largest_atomic_spin_moment_μB": 1.98}, "measured": ["The calculation began from the structure of COD 1510476 (Zeitschrift für Metallkunde 53, 433, 1962)."], "notes_on_the_results": {"notes": ["Relaxed VAu₂: space group Immm, 3 atoms in the primitive cell, 16.79 Å³ per atom, 14.66 g/cm³", "The crystal began in space group Cmcm with 6 atoms in the primitive cell, and ended within 0.03 Å of this higher symmetry.", "Neighbours: V has 10 Au (8 at 2.81 and 2 at 2.88 Å) and 2 V at 3.18 Å [cuboctahedron]. Au has 7 Au (1 at 2.80, 4 at 2.86 and 2 at 3.18 Å) and 5 V (4 at 2.81 and 1 at 2.88 Å) [cuboctahedron].", "DFT ends in this structure both from the starting structure and from a learned potential's guess.", "Formation energy: −0.048 eV per atom, from bcc V (space group Im-3m) and fcc Au (space group Fm-3m).", "Magnetism: antiferromagnetic, with no net moment. Spins are opposed in all of the V–V pairs at 3.18 Å and in none at 3.70 Å. The spins form alternating (1 0 −1) layers, 3.0 Å apart. The moments within atomic spheres, whose radii are about 0.4 of each atom's shortest bond and so grow with it, are V ±1.98 μB.", "This is the lowest state found from 13 collinear starts. On the structure relaxed from parallel spins, rougher runs with fewer k-points give the states these energies in meV per V, by the share of V–V pairs that are opposed: 1/4 at 3.42 Å, half at 4.83 Å and 3/4 at 4.95 Å, −93; this order (half at 3.42 Å, all at 4.83 Å and half at 4.95 Å), −92; none at 3.42 Å, none at 4.83 Å and all at 4.95 Å, −84; half at 3.42 Å, 3/4 at 4.83 Å and half at 4.95 Å, −75; all at 3.42 Å, none at 4.83 Å and half at 4.95 Å, −16.6; parallel, 0. With each relaxed and with the full k-points, this state lies 111 meV per V below parallel spins. The order that is lowest in the list has no final run to set against this one, so the pattern of the opposed spins is in doubt. The list leaves out further states, from −70 up.", "Band gap (optB88-vdW): none, so it is a metal. The density of states at the Fermi level, averaged over about 0.1 eV, is 0.77 per eV per atom."], "on_the_method": {"caveats": ["The order that is lowest in the list has no final run to set against this one, so the pattern of the opposed spins is in doubt."]}}, "run_times": {"this_calculation": ["VASP, optB88-vdW single point, 16 runs: from 42 s (6 atoms, 72 k-points, spin-polarised, light settings) to 13 min (12 atoms, 150 k-points, spin-polarised, light settings) on 16 vCPUs, summing to 71 min.", "VASP, optB88-vdW single point, 4 runs (24 atoms, spin-polarised, light settings): from 9.3 min (72 k-points) to 39 min (90 k-points) on 32 vCPUs, summing to 73 min.", "The learned potential PET-OMat, finite-difference Hessian to precondition DFT's relaxation, 8 runs: from 6 s (6 atoms) to 12 s (12 atoms) on 4 vCPUs, summing to 65 s.", "VASP, optB88-vdW relaxation, 8 runs (spin-polarised): from 5.2 min (6 atoms, 200 k-points, 3 steps) to 63 min (12 atoms, 240 k-points, 3 steps) on 16 vCPUs, summing to 3.1 h.", "VASP, optB88-vdW single point with band energies (6 atoms, 480 k-points, bands at 588 k-points, spin-polarised): 20 min on 16 vCPUs (AMD EPYC).", "Together these used 113 vCPU-hours."]}}